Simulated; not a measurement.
{"formula": "CePu3Br8", "space_group": "C2/m", "property": "magnetic ground state among collinear orders", "method": {"name": "r²SCAN+rVV10", "program": "dft", "known_error": "On compounds of Ce, Yb and the actinides in our tests, it told rightly whether a magnet has a net moment or is an antiferromagnet in 29 of 41, and gave moments to 30 of 43 that have no magnetic order. Its competing phases and elements may have used any of our builds. Put on one zero, their energies agreed within 0.13 meV per atom in nine of ten, but about one magnetic run in fifty ended in another state."}, "notes": ["The moments are spins alone, and a site's is that within a sphere whose radius is about 0.4 of its atom's shortest bond.", "A label such as Pu1 counts that element's sites, in the structure's order.", "The values with spin–orbit coupling rest on a further run, with no atom moved and the spins started along c. All the others leave it out. A small change in Ce's spin doesn't show that the coupling matters little.", "r²SCAN leaves the 4f electron of trivalent Ce at the Fermi level, which can make an insulator a metal. A partly filled 4f shell has several states in r²SCAN, and a calculation can end in one that is up to 0.1 eV per atom above the lowest.", "A partly filled 5f shell has several states in r²SCAN, and a calculation can end in one that is up to 0.1 eV per atom above the lowest, with another gap and another ranking of the magnetic orders. In our tests, r²SCAN's volumes for metals with moments on plutonium ran from 6% too small to 10% too large.", "The moments on plutonium are the spins alone, without the orbital moment, which opposes the spin and is usually as large or larger. The real moments on plutonium, and their order, may be quite different, and in many such metals they vanish. With five 5f electrons plutonium's real moment is about 1 μB at most, and with six it is zero, so a larger spin here doesn't mean a larger real moment.", "DFT can miss strong correlation in the 5f bands of plutonium, so the real states at the Fermi level may be quite different.", "Without a U, r²SCAN+rVV10 can turn an insulating oxide or halide with moments into a metal.", "r²SCAN+rVV10 can give a metal moments that are too large, or that the real one lacks, and can choose the wrong order.", "The moment on Ce is the spin alone, without the orbital moment, which opposes the spin and is usually larger."], "caution": "Some of these results are doubtful; see the notes after them.", "structure": {"cell": {"a": 15.878, "b": 7.611, "c": 8.567, "beta": 130.34}, "sites": [["Ce", "2a", 0, 0, 0], ["Pu", "2b", 0, 0.5, 0], ["Pu", "4e", 0.25, 0.25, 0], ["Br", "4i", 0.2473, 0, 0.2687], ["Br", "4i", 0.2558, 0, 0.7356], ["Br", "8j", 0.0054, 0.2522, 0.732]], "relaxed_in": "r²SCAN+rVV10", "starting_structure": "a calculated one from the Alexandria database"}, "values": {"magnetic_order": "antiferromagnetic", "kind_of_order_is_decided_in_this_method": true, "net_moment_μB_per_formula_unit": 0.0, "site_moments_μB": {"Ce": [1.47, -1.47], "Pu1": [5.37, -5.37], "Pu2": [5.37, -5.37]}, "with_spin_orbit": {"sizes_of_spin_moments_μB": {"Ce": 1.45, "Pu": 5.18}}, "without_it_on_the_same_k_points": {"sizes_of_spin_moments_μB": {"Ce": 1.46, "Pu": 5.37}}, "list_of_orders": [{"order": "parallel spins", "energy_meV_per_magnetic_atom": -13.6}, {"order": "the ground state's order (spins opposed in none of the Pu2–Pu2 pairs at 3.82 Å, none of the Pu1–Pu2 pairs at 4.42 Å, all of the Pu2–Pu2 pairs at 6.94 Å and none of the Ce–Pu1 pairs at 3.82 Å)", "energy_meV_per_magnetic_atom": -12.6}, {"order": "spins opposed in none of the Pu2–Pu2 pairs at 3.82 Å, half of the Pu1–Pu2 pairs at 4.42 Å, none of the Pu2–Pu2 pairs at 6.94 Å and none of the Ce–Pu1 pairs at 3.82 Å", "energy_meV_per_magnetic_atom": -5.7}, {"order": "spins opposed in none of the Pu2–Pu2 pairs at 3.82 Å, all of the Pu1–Pu2 pairs at 4.42 Å, none of the Pu2–Pu2 pairs at 6.94 Å and none of the Ce–Pu1 pairs at 3.82 Å", "energy_meV_per_magnetic_atom": 0}, {"order": "spins opposed in all of the Pu2–Pu2 pairs at 3.82 Å, half of the Pu1–Pu2 pairs at 4.42 Å, all of the Pu2–Pu2 pairs at 6.94 Å and none of the Ce–Pu1 pairs at 3.82 Å", "energy_meV_per_magnetic_atom": 120}]}, "ground_state": {"method": "r²SCAN+rVV10", "program": "dft", "energy_above_hull_meV_per_atom": 65}, "notes_on_the_results": {"notes": ["By their coarse meshes of k-points, the list's energies can be several meV off.", "Pu spins are parallel out to 4.40 Å, and opposed in all of the Pu2–Pu2 pairs at 6.95 Å and in all of the Pu1–Pu2 pairs at 6.98 Å. Ce spins are parallel out to 7.61 Å, and opposed in all of the Ce–Ce pairs at 7.93 Å and in all at 8.57 Å. The spins form alternating (001) layers, 6.5 Å apart.", "This is the lowest state found from 20 collinear starts. The list's distances and energies, per Ce or Pu atom, are from rougher runs with fewer k-points, on the structure to which parallel spins first relaxed. With the two compared states relaxed and with the full k-points, this state lies 64 meV per Ce or Pu atom below the state that parallel spins led to. Some spins of a parallel start turned over by themselves, so there is no relaxed parallel state to compare with. The list leaves out further states, from −4.4 up.", "Spin–orbit coupling takes the ground state's density of states at the Fermi level from 0.23 to 0.35 per eV per atom."]}}